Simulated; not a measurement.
{"formula": "CaP3", "space_group": "C2/m", "property": "electric field gradients and quadrupole couplings", "method": {"name": "r²SCAN", "program": "dft", "known_error": "These runs use's own PAW data, which differ from the ground state's."}, "notes": ["The gradients are for atoms at rest. Vzz is the tensor's principal value of largest size. A coupling is the size of eQVzz/h, for the isotope's tabulated quadrupole moment Q (Stone, IAEA, INDC(NDS)-0833, 2021). A site's number counts its element's sites in the structure's order."], "caution": "Some of these results are doubtful; see the notes after them.", "values": {"sites": {"Ca": {"Vzz_1e21_V_per_m2": 2.28, "asymmetry": 0.49, "Vzz_axis": "along c", "isotope": "43Ca", "quadrupole_coupling_size_MHz": 2.25, "highest_NQR_line_MHz": 0.47}, "P1": {"Vzz_1e21_V_per_m2": -9.09, "asymmetry": 0.07}, "P2": {"Vzz_1e21_V_per_m2": -11.4, "asymmetry": 0.74}}}, "structure": {"cell": {"a": 8.655, "b": 7.243, "c": 5.62, "beta": 112.94}, "sites": [["Ca", "4i", 0.1629, 0, 0.3602], ["P", "4i", 0.4961, 0, 0.1977], ["P", "8j", 0.1413, 0.2452, 0.8107]], "relaxed_in": "r²SCAN", "starting_structure": "a guess, made by putting other elements into another crystal's structure, and relaxing or resizing it with learned potentials"}, "ground_state": {"method": "r²SCAN", "program": "dft", "energy_above_hull_meV_per_atom": 0, "magnetic_order": "none"}, "notes_on_the_results": {"notes": ["At P1 and P2, a coarser mesh of k-points may change the gradient by up to a quarter, or by 0.04 × 10²¹ V/m² where it is small.", "The remaining notes are on the crystal's structure and ground state.", "The ground state's bands, in r²SCAN, touch or overlap only slightly, and that functional can close a real gap."]}, "run_times": {"this_property": ["r²SCAN single point with electric field gradients (8 atoms, 2,448 k-points): 3.5 min on 4 vCPUs (Intel Xeon).", "r²SCAN single point with electric field gradients on a coarser k-mesh as a check (8 atoms, 1,152 k-points): 70 s on 4 vCPUs (Intel Xeon).", "Together these used 19 vCPU-minutes."]}}